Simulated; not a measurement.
{"material": "amorphous AlN on Ge₇Sn", "family": "amorphous insulators on silicon, germanium and other cubic channels", "design": {"channel": "Ge7Sn", "host": "Al", "guest": null, "share": 0.2, "nitrogen": 1}, "what": "one periodic stack of amorphous AlN and Ge₇Sn(001), with two interfaces", "formula": "Al95Sn12Ge76N105O", "method": "A stack is periodic, with two abrupt interfaces on Ge₇Sn(001), and has no native oxide, interlayer, hydrogen or fixed charge. The insulator has just enough extra anions to take the electrons of the faces' cut bonds. The channel is an unstrained, ordered cell of eight atoms, and not a random alloy. The insulator was melted and quenched between the faces by the learned potential PET-MAD, with every mass set to 25 u, under restraints that keep the channel whole, its back bonds free of anions, the anions apart and the film unpolarised. Then r²SCAN relaxed it for up to about eight steps at one k-point, with the channel's inner planes held, and lined up the two sides by the potentials at their atoms. The insulator's edges are medians over 6 cells of the glass alone, which PET-MAD quenched and r²SCAN relaxed. They are from PBE0 with 1/ε∞ of exact exchange, in one snapshot of PET-MAD's zero-point and 300 K vibrations. The channel's edges are HSE06's at r²SCAN's lattice, with the valence edge raised as spin–orbit coupling raises r²SCAN's. The code is our DFT code, but for the channel's lattice and spin–orbit shift and the glass's ε∞, which are VASP's.", "check_against_measurements": {"summary": "This method failed its check, against internal photoemission from one group on 12 channels and photoemission from seven groups on silicon. Between channels, a change in the insulator's conduction edge over the channel's valence edge was 0.68 eV off (root mean square), where 0.5 was allowed and predicting no change gives 0.70. A change of insulator was 0.69 eV off for electrons, against 0.64, and 0.87 for holes, against 0.92. Without silica, both were about twice as far off as predicting no change. Against internal photoemission, the conduction edges of insulators other than silica lay 0.5 eV too low on silicon, on average, and 0.5 eV too high on germanium. Barriers for holes were 0.7 eV too high on average, and Al₂O₃'s and HfO₂'s on silicon 0.9 to 2.3 eV too high. Nine of the alloy channels weren't compared, SiGe among them. The channel's gap, which the barrier for electrons subtracts, is unchecked, as are the density, the permittivity and the bonds.", "properties": {}}, "caveats": ["The potential feels no long-range field, and it sets where the ions near the interface end up, and so the interface's dipole. Melting eight pairs again in r²SCAN moved their mean barriers by up to 0.7 eV, and the standard errors leave that out.", "A stack has a gap if r²SCAN gives it over 0.3 eV at its one k-point. The others are averaged in, and the mean is unsound if they are the majority.", "By our own rule, a cell is partly crystallised if its cations' strongest Bragg peak is over half a perfect crystal's. Glassy ones have 0.15 to 0.4 of it, and some lie between.", "The hybrid's gaps of these glasses can miss those of real films by about 2 eV either way. Silica's is 9.9 eV against a measured 8.9 (Afanas'ev and Stesmans, 2000)."], "caution": "Some of these results are doubtful; see the notes after them.", "this_stack": {"electron_barrier_ev": null, "hole_barrier_ev": null, "r2scan_gap_at_one_k_point_ev": 0.038}, "mean_of_all_stacks": {"electron_barrier_ev": null, "hole_barrier_ev": null, "percent_with_a_gap": 0.0}, "partly_crystallised": false, "strongest_bragg_peak_of_the_cations": 0.223, "mean_atom_of_the_channel_faces": {"bonds_to_insulator_anions": 1.75, "bonds_to_insulator_cations": 0.562, "bonds_along_the_face": 0.25, "share_with_under_four_bonds": 0.125}, "largest_force_left_ev_angstrom": 0.505, "quench_ps": 13.8, "structure_from_learned_potential": {"lattice_angstrom": [[11.592, 0.0, 0.0], [0.0, 11.592, 0.0], [0.0, 0.0, 34.6]], "sites_fractional": [["Ge", 0.0149, 0.0677, 0.4231], ["Ge", 0.2329, 0.2433, 0.4397], ["Ge", 0.0131, 0.5114, 0.4091], ["Ge", 0.2853, 0.7537, 0.4436], ["Ge", 0.5604, 0.0721, 0.4206], ["Ge", 0.7117, 0.2486, 0.4187], ["Ge", 0.5367, 0.5413, 0.4206], ["Ge", 0.7088, 0.7561, 0.4365], ["Ge", 0.1409, 0.3704, 0.3776], ["Sn", 0.3734, 0.1461, 0.3817], ["Ge", 0.1355, 0.8914, 0.3859], ["Sn", 0.3767, 0.6476, 0.3806], ["Ge", 0.6311, 0.3972, 0.3745], ["Sn", 0.8658, 0.1465, 0.3756], ["Ge", 0.6256, 0.8917, 0.3828], ["Sn", 0.861, 0.6571, 0.3825], ["Ge", 0.0109, 0.2628, 0.3337], ["Ge", 0.251, 0.001, 0.3374], ["Ge", 0.0117, 0.7705, 0.3381], ["Ge", 0.2514, 0.5044, 0.3361], ["Ge", 0.5057, 0.2656, 0.3352], ["Ge", 0.7492, 0.9961, 0.3357], ["Ge", 0.5097, 0.7682, 0.3362], ["Ge", 0.7599, 0.5104, 0.3344], ["Ge", 0.125, 0.125, 0.2945], ["Ge", 0.375, 0.375, 0.2945], ["Ge", 0.125, 0.625, 0.2945], ["Ge", 0.375, 0.875, 0.2945], ["Ge", 0.625, 0.125, 0.2945], ["Ge", 0.875, 0.375, 0.2945], ["Ge", 0.625, 0.625, 0.2945], ["Ge", 0.875, 0.875, 0.2945], ["Ge", 0.0041, 0.9959, 0.254], ["Ge", 0.2459, 0.2541, 0.254], ["Ge", 0.0041, 0.4959, 0.254], ["Ge", 0.2459, 0.7541, 0.254], ["Ge", 0.5041, 0.9959, 0.254], ["Ge", 0.7459, 0.2541, 0.254], ["Ge", 0.5041, 0.4959, 0.254], ["Ge", 0.7459, 0.7541, 0.254], ["Ge", 0.125, 0.375, 0.2108], ["Sn", 0.375, 0.125, 0.2108], ["Ge", 0.125, 0.875, 0.2108], ["Sn", 0.375, 0.625, 0.2108], ["Ge", 0.625, 0.375, 0.2108], ["Sn", 0.875, 0.125, 0.2108], ["Ge", 0.625, 0.875, 0.2108], ["Sn", 0.875, 0.625, 0.2108], ["Ge", 0.0041, 0.2541, 0.1675], ["Ge", 0.2459, 0.9959, 0.1675], ["Ge", 0.0041, 0.7541, 0.1675], ["Ge", 0.2459, 0.4959, 0.1675], ["Ge", 0.5041, 0.2541, 0.1675], ["Ge", 0.7459, 0.9959, 0.1675], ["Ge", 0.5041, 0.7541, 0.1675], ["Ge", 0.7459, 0.4959, 0.1675], ["Ge", 0.125, 0.125, 0.127], ["Ge", 0.375, 0.375, 0.127], ["Ge", 0.125, 0.625, 0.127], ["Ge", 0.375, 0.875, 0.127], ["Ge", 0.625, 0.125, 0.127], ["Ge", 0.875, 0.375, 0.127], ["Ge", 0.625, 0.625, 0.127], ["Ge", 0.875, 0.875, 0.127], ["Ge", 0.0034, 0.0029, 0.0813], ["Ge", 0.2644, 0.2335, 0.0851], ["Ge", 0.0111, 0.4922, 0.0865], ["Ge", 0.2359, 0.7602, 0.0861], ["Ge", 0.5121, 0.9921, 0.0838], ["Ge", 0.7456, 0.2541, 0.0843], ["Ge", 0.5144, 0.4858, 0.0898], ["Ge", 0.7677, 0.7282, 0.0856], ["Ge", 0.1433, 0.3672, 0.0496], ["Sn", 0.3989, 0.1155, 0.0302], ["Ge", 0.1273, 0.8731, 0.0355], ["Sn", 0.3753, 0.6183, 0.0539], ["Ge", 0.6073, 0.3619, 0.0411], ["Sn", 0.8769, 0.1394, 0.0345], ["Ge", 0.6357, 0.8518, 0.0477], ["Sn", 0.9063, 0.5909, 0.0268], ["Ge", 0.0166, 0.2984, 0.9996], ["Ge", 0.291, 0.9344, 0.9866], ["Ge", 0.0034, 0.7629, 0.9846], ["Ge", 0.2955, 0.4587, 0.0089], ["Ge", 0.4005, 0.2979, 0.9774], ["Ge", 0.7749, 0.9479, 0.0029], ["Ge", 0.4945, 0.7365, 0.0048], ["Ge", 0.6913, 0.5356, 0.0034], ["N", 0.0766, 0.325, 0.8337], ["N", 0.8258, 0.9172, 0.8239], ["Al", 0.1687, 0.599, 0.7972], ["Al", 0.7844, 0.1117, 0.5655], ["Al", 0.6131, 0.7527, 0.877], ["N", 0.1978, 0.0112, 0.6081], ["N", 0.7343, 0.5048, 0.9525], ["N", 0.2762, 0.7845, 0.5601], ["N", 0.864, 0.4837, 0.8818], ["N", 0.6167, 0.3351, 0.8639], ["N", 0.4274, 0.5361, 0.5263], ["N", 0.999, 0.9711, 0.6746], ["N", 0.4708, 0.3816, 0.9362], ["Al", 0.9974, 0.1292, 0.6841], ["N", 0.2339, 0.202, 0.7944], ["O", 0.1802, 0.9838, 0.7944], ["N", 0.5893, 0.7501, 0.8219], ["N", 0.0946, 0.6799, 0.9456], ["Al", 0.1215, 0.0792, 0.4892], ["Al", 0.8798, 0.14, 0.9076], ["N", 0.949, 0.1242, 0.7808], ["Al", 0.5106, 0.621, 0.6982], ["N", 0.9405, 0.1122, 0.5686], ["Al", 0.9562, 0.4607, 0.7561], ["Al", 0.5334, 0.4175, 0.5443], ["N", 0.0273, 0.8634, 0.7614], ["N", 0.9687, 0.4538, 0.982], ["Al", 0.7897, 0.6475, 0.7135], ["N", 0.4391, 0.0823, 0.7497], ["N", 0.7725, 0.2728, 0.5548], ["N", 0.4847, 0.4693, 0.6685], ["N", 0.2403, 0.3583, 0.4812], ["Al", 0.3833, 0.8475, 0.917], ["Al", 0.1265, 0.7247, 0.8884], ["N", 0.6147, 0.08, 0.8267], ["N", 0.2871, 0.249, 0.5618], ["N", 0.4655, 0.3012, 0.7983], ["Al", 0.0643, 0.3622, 0.4795], ["Al", 0.313, 0.6409, 0.8507], ["N", 0.6788, 0.5193, 0.8082], ["N", 0.5496, 0.7737, 0.5376], ["N", 0.0127, 0.854, 0.5923], ["Al", 0.5656, 0.6247, 0.5099], ["Al", 0.6981, 0.8554, 0.5216], ["N", 0.9491, 0.3787, 0.5175], ["Al", 0.0508, 0.4515, 0.8676], ["Al", 0.0942, 0.5112, 0.9519], ["N", 0.0523, 0.3584, 0.5863], ["Al", 0.2206, 0.1336, 0.6403], ["Al", 0.9459, 0.7263, 0.7707], ["N", 0.2721, 0.9657, 0.9334], ["Al", 0.102, 0.9439, 0.7139], ["N", 0.2539, 0.5629, 0.6994], ["Al", 0.2027, 0.3913, 0.569], ["Al", 0.0121, 0.4837, 0.5564], ["Al", 0.4468, 0.3043, 0.6828], ["Al", 0.296, 0.6317, 0.5381], ["N", 0.8863, 0.4109, 0.7992], ["N", 0.2603, 0.4689, 0.7876], ["Al", 0.8557, 0.3886, 0.6805], ["N", 0.4131, 0.9582, 0.8221], ["N", 0.3667, 0.1997, 0.6424], ["Al", 0.7236, 0.7199, 0.6473], ["Al", 0.2098, 0.2437, 0.8499], ["Al", 0.9853, 0.6137, 0.6378], ["N", 0.6489, 0.8404, 0.6231], ["Al", 0.2862, 0.0477, 0.8223], ["Al", 0.2537, 0.7274, 0.6859], ["N", 0.2459, 0.8588, 0.7225], ["N", 0.5235, 0.0303, 0.4688], ["Al", 0.1078, 0.5154, 0.7102], ["N", 0.6906, 0.1255, 0.6143], ["Al", 0.5593, 0.3305, 0.4712], ["N", 0.4036, 0.7078, 0.6618], ["Al", 0.1885, 0.8411, 0.7753], ["N", 0.6088, 0.5955, 0.8943], ["Al", 0.1751, 0.831, 0.6049], ["N", 0.0739, 0.2071, 0.4534], ["Al", 0.5698, 0.5147, 0.9389], ["N", 0.5604, 0.6105, 0.983], ["Al", 0.773, 0.5846, 0.5682], ["N", 0.0458, 0.6006, 0.7569], ["N", 0.1614, 0.5315, 0.54], ["N", 0.4628, 0.4348, 0.4501], ["N", 0.5347, 0.3629, 0.594], ["Al", 0.7854, 0.8831, 0.9299], ["Al", 0.7695, 0.3164, 0.8812], ["N", 0.333, 0.3366, 0.8693], ["Al", 0.7936, 0.1518, 0.7451], ["Al", 0.4246, 0.8763, 0.559], ["N", 0.4999, 0.2643, 0.5141], ["Al", 0.3774, 0.4107, 0.8219], ["N", 0.7797, 0.7488, 0.5535], ["N", 0.279, 0.7337, 0.8039], ["N", 0.7799, 0.7603, 0.895], ["N", 0.2771, 0.1308, 0.4777], ["Al", 0.106, 0.2396, 0.9372], ["Al", 0.4872, 0.2842, 0.8915], ["N", 0.1275, 0.7403, 0.6486], ["Al", 0.1567, 0.3505, 0.7864], ["Al", 0.3703, 0.0017, 0.4817], ["N", 0.8197, 0.4857, 0.7244], ["Al", 0.1051, 0.3753, 0.6359], ["Al", 0.7672, 0.6004, 0.9076], ["Al", 0.4736, 0.0815, 0.6452], ["N", 0.8413, 0.195, 0.8547], ["N", 0.0427, 0.5104, 0.4585], ["N", 0.6022, 0.6496, 0.4555], ["Al", 0.5422, 0.0067, 0.7838], ["Al", 0.747, 0.7753, 0.8053], ["Al", 0.5456, 0.0893, 0.5187], ["Al", 0.4942, 0.8446, 0.6472], ["Al", 0.1816, 0.8531, 0.5189], ["N", 0.4857, 0.1205, 0.903], ["N", 0.7345, 0.3633, 0.6428], ["N", 0.8548, 0.2128, 0.6946], ["N", 0.1281, 0.106, 0.7213], ["N", 0.2754, 0.2397, 0.9441], ["Al", 0.3245, 0.1102, 0.9146], ["N", 0.0366, 0.7575, 0.51], ["N", 0.4437, 0.5501, 0.8358], ["N", 0.2604, 0.6344, 0.4785], ["Al", 0.6786, 0.2846, 0.597], ["Al", 0.6055, 0.2441, 0.8129], ["Al", 0.5872, 0.4927, 0.8536], ["N", 0.2783, 0.8743, 0.4748], ["Al", 0.7411, 0.4129, 0.7713], ["N", 0.2953, 0.7234, 0.8975], ["N", 0.2581, 0.5152, 0.9592], ["N", 0.0112, 0.4764, 0.6654], ["N", 0.403, 0.0194, 0.5345], ["Al", 0.8343, 0.5362, 0.829], ["Al", 0.5629, 0.0766, 0.7145], ["Al", 0.6279, 0.9818, 0.5982], ["Al", 0.2731, 0.0722, 0.5624], ["Al", 0.3408, 0.4877, 0.48], ["Al", 0.3948, 0.9348, 0.7261], ["N", 0.5294, 0.8861, 0.8964], ["N", 0.4834, 0.9649, 0.6827], ["N", 0.1387, 0.5909, 0.8531], ["N", 0.8837, 0.859, 0.9725], ["Al", 0.9835, 0.8364, 0.649], ["N", 0.7811, 0.8358, 0.4747], ["N", 0.4749, 0.5741, 0.7471], ["Al", 0.545, 0.6012, 0.7934], ["N", 0.7896, 0.7583, 0.7531], ["N", 0.0324, 0.1117, 0.9188], ["Al", 0.762, 0.0526, 0.8471], ["Al", 0.2811, 0.3897, 0.918], ["Al", 0.6374, 0.7407, 0.582], ["N", 0.6737, 0.0067, 0.5441], ["Al", 0.3805, 0.3091, 0.6038], ["Al", 0.3359, 0.2479, 0.5109], ["Al", 0.1117, 0.1102, 0.773], ["Al", 0.6058, 0.4662, 0.6324], ["N", 0.0472, 0.8587, 0.879], ["Al", 0.7189, 0.2072, 0.6631], ["N", 0.8192, 0.27, 0.9296], ["Al", 0.659, 0.8444, 0.7316], ["Al", 0.4406, 0.8109, 0.8015], ["N", 0.8831, 0.6897, 0.8216], ["Al", 0.0495, 0.0064, 0.5779], ["Al", 0.9423, 0.2677, 0.5607], ["N", 0.3315, 0.3175, 0.721], ["N", 0.1138, 0.2342, 0.6601], ["N", 0.7632, 0.0202, 0.9009], ["Al", 0.9036, 0.811, 0.8591], ["N", 0.372, 0.7888, 0.9713], ["N", 0.648, 0.7056, 0.6943], ["N", 0.7107, 0.2591, 0.7724], ["N", 0.6767, 0.5001, 0.53], ["Al", 0.3441, 0.4834, 0.7398], ["Al", 0.9378, 0.8539, 0.4806], ["N", 0.5111, 0.8592, 0.7562], ["N", 0.6668, 0.942, 0.9655], ["N", 0.4666, 0.9562, 0.6059], ["N", 0.0081, 0.9853, 0.4669], ["Al", 0.1057, 0.6124, 0.4938], ["N", 0.0834, 0.3697, 0.7379], ["N", 0.2689, 0.4312, 0.6177], ["N", 0.231, 0.0947, 0.8698], ["N", 0.6694, 0.6036, 0.6103], ["Al", 0.1766, 0.2597, 0.7106], ["Al", 0.7817, 0.3717, 0.512], ["Al", 0.1186, 0.9958, 0.8973], ["Al", 0.6103, 0.0185, 0.9239], ["Al", 0.8574, 0.4091, 0.9446], ["Al", 0.5066, 0.012, 0.8601], ["N", 0.9339, 0.5951, 0.5827], ["Al", 0.2665, 0.6729, 0.9486], ["N", 0.5679, 0.1956, 0.6804], ["N", 0.6922, 0.0137, 0.7394], ["N", 0.1099, 0.3947, 0.9142], ["Al", 0.3785, 0.2234, 0.7639], ["N", 0.7155, 0.3194, 0.4657], ["Al", 0.9286, 0.2584, 0.8161], ["N", 0.8778, 0.7095, 0.663], ["Al", 0.9407, 0.7477, 0.5603], ["Al", 0.3425, 0.5364, 0.653], ["N", 0.1489, 0.0044, 0.5343], ["Al", 0.9266, 0.9664, 0.7868]]}, "structure_after_r2scan": {"lattice_angstrom": [[11.592, 0.0, 0.0], [0.0, 11.592, 0.0], [0.0, 0.0, 34.6]], "sites_fractional": [["Ge", 0.0044, 0.0497, 0.4258], ["Ge", 0.2271, 0.2157, 0.4436], ["Ge", 0.0147, 0.4962, 0.4127], ["Ge", 0.2897, 0.7222, 0.4507], ["Ge", 0.5567, 0.0525, 0.4249], ["Ge", 0.7055, 0.2268, 0.4225], ["Ge", 0.5317, 0.5194, 0.4244], ["Ge", 0.7049, 0.7323, 0.4407], ["Ge", 0.1392, 0.3594, 0.3775], ["Sn", 0.3721, 0.1347, 0.3834], ["Ge", 0.1271, 0.8929, 0.3823], ["Sn", 0.3754, 0.6344, 0.3824], ["Ge", 0.6303, 0.3833, 0.3771], ["Sn", 0.8634, 0.1374, 0.376], ["Ge", 0.6244, 0.8789, 0.384], ["Sn", 0.8619, 0.6453, 0.3846], ["Ge", 0.0073, 0.2577, 0.3341], ["Ge", 0.2489, 0.9992, 0.3365], ["Ge", 0.0067, 0.7652, 0.3384], ["Ge", 0.2467, 0.4979, 0.3367], ["Ge", 0.5016, 0.2608, 0.3364], ["Ge", 0.7442, 0.9894, 0.3359], ["Ge", 0.5053, 0.7625, 0.3375], ["Ge", 0.7542, 0.5022, 0.3359], ["Ge", 0.125, 0.125, 0.2945], ["Ge", 0.375, 0.375, 0.2945], ["Ge", 0.125, 0.625, 0.2945], ["Ge", 0.375, 0.875, 0.2945], ["Ge", 0.625, 0.125, 0.2945], ["Ge", 0.875, 0.375, 0.2945], ["Ge", 0.625, 0.625, 0.2945], ["Ge", 0.875, 0.875, 0.2945], ["Ge", 0.0041, 0.9959, 0.254], ["Ge", 0.2459, 0.2541, 0.254], ["Ge", 0.0041, 0.4959, 0.254], ["Ge", 0.2459, 0.7541, 0.254], ["Ge", 0.5041, 0.9959, 0.254], ["Ge", 0.7459, 0.2541, 0.254], ["Ge", 0.5041, 0.4959, 0.254], ["Ge", 0.7459, 0.7541, 0.254], ["Ge", 0.125, 0.375, 0.2108], ["Sn", 0.375, 0.125, 0.2108], ["Ge", 0.125, 0.875, 0.2108], ["Sn", 0.375, 0.625, 0.2108], ["Ge", 0.625, 0.375, 0.2108], ["Sn", 0.875, 0.125, 0.2108], ["Ge", 0.625, 0.875, 0.2108], ["Sn", 0.875, 0.625, 0.2108], ["Ge", 0.0041, 0.2541, 0.1675], ["Ge", 0.2459, 0.9959, 0.1675], ["Ge", 0.0041, 0.7541, 0.1675], ["Ge", 0.2459, 0.4959, 0.1675], ["Ge", 0.5041, 0.2541, 0.1675], ["Ge", 0.7459, 0.9959, 0.1675], ["Ge", 0.5041, 0.7541, 0.1675], ["Ge", 0.7459, 0.4959, 0.1675], ["Ge", 0.125, 0.125, 0.127], ["Ge", 0.375, 0.375, 0.127], ["Ge", 0.125, 0.625, 0.127], ["Ge", 0.375, 0.875, 0.127], ["Ge", 0.625, 0.125, 0.127], ["Ge", 0.875, 0.375, 0.127], ["Ge", 0.625, 0.625, 0.127], ["Ge", 0.875, 0.875, 0.127], ["Ge", 0.0091, 0.9942, 0.0834], ["Ge", 0.2638, 0.231, 0.0866], ["Ge", 0.0076, 0.4932, 0.0872], ["Ge", 0.236, 0.7568, 0.0872], ["Ge", 0.5168, 0.9856, 0.0827], ["Ge", 0.7412, 0.2547, 0.0858], ["Ge", 0.5148, 0.483, 0.0909], ["Ge", 0.7645, 0.7412, 0.0801], ["Ge", 0.135, 0.3597, 0.0523], ["Sn", 0.389, 0.1, 0.0323], ["Ge", 0.1189, 0.8568, 0.0365], ["Sn", 0.3612, 0.6011, 0.0565], ["Ge", 0.5947, 0.3475, 0.0434], ["Sn", 0.8824, 0.136, 0.0417], ["Ge", 0.6132, 0.8537, 0.031], ["Sn", 0.8935, 0.5741, 0.0267], ["Ge", 0.0137, 0.2823, 0.0028], ["Ge", 0.2782, 0.9116, 0.9893], ["Ge", 0.0003, 0.7382, 0.9874], ["Ge", 0.2872, 0.4398, 0.0104], ["Ge", 0.3883, 0.2732, 0.9814], ["Ge", 0.8085, 0.954, 0.0004], ["Ge", 0.4738, 0.7075, 0.0059], ["Ge", 0.6807, 0.5138, 0.0065], ["N", 0.0644, 0.2931, 0.8378], ["N", 0.8124, 0.8848, 0.8292], ["Al", 0.1558, 0.5677, 0.8011], ["Al", 0.7727, 0.0837, 0.5699], ["Al", 0.6014, 0.7204, 0.8817], ["N", 0.1846, 0.9837, 0.6112], ["N", 0.7235, 0.4755, 0.956], ["N", 0.2649, 0.7563, 0.5646], ["N", 0.8509, 0.4494, 0.8857], ["N", 0.6053, 0.3027, 0.8682], ["N", 0.4175, 0.5077, 0.5313], ["N", 0.984, 0.94, 0.6795], ["N", 0.4629, 0.3515, 0.9408], ["Al", 0.9828, 0.0977, 0.6891], ["N", 0.222, 0.1708, 0.7988], ["O", 0.1692, 0.9516, 0.799], ["N", 0.577, 0.7191, 0.827], ["N", 0.086, 0.6548, 0.948], ["Al", 0.1119, 0.0518, 0.4921], ["Al", 0.8696, 0.1121, 0.9126], ["N", 0.935, 0.0914, 0.7859], ["Al", 0.4969, 0.589, 0.7025], ["N", 0.9291, 0.0833, 0.5709], ["Al", 0.9426, 0.4282, 0.7607], ["Al", 0.523, 0.3884, 0.549], ["N", 0.0132, 0.8318, 0.7663], ["N", 0.9585, 0.4332, 0.9844], ["Al", 0.7756, 0.6161, 0.7178], ["N", 0.4248, 0.0486, 0.7551], ["N", 0.7619, 0.2457, 0.559], ["N", 0.4711, 0.4369, 0.6728], ["N", 0.2326, 0.3311, 0.4842], ["Al", 0.3691, 0.8209, 0.9202], ["Al", 0.1164, 0.6969, 0.8911], ["N", 0.6024, 0.048, 0.8321], ["N", 0.275, 0.2204, 0.5655], ["N", 0.4527, 0.2686, 0.8026], ["Al", 0.0562, 0.3361, 0.4831], ["Al", 0.3016, 0.6106, 0.8538], ["N", 0.6654, 0.4872, 0.8122], ["N", 0.5385, 0.7462, 0.5421], ["N", 0.0002, 0.8259, 0.5962], ["Al", 0.5569, 0.597, 0.5145], ["Al", 0.6865, 0.8282, 0.5265], ["N", 0.9388, 0.351, 0.5208], ["Al", 0.0397, 0.4206, 0.871], ["Al", 0.084, 0.4864, 0.9539], ["N", 0.0397, 0.3282, 0.5902], ["Al", 0.2043, 0.1055, 0.6437], ["Al", 0.9326, 0.6937, 0.7747], ["N", 0.258, 0.9387, 0.9361], ["Al", 0.0876, 0.9125, 0.7185], ["N", 0.2398, 0.5312, 0.7038], ["Al", 0.1903, 0.3622, 0.5737], ["Al", 0.0004, 0.4545, 0.5605], ["Al", 0.4328, 0.2715, 0.6869], ["Al", 0.2857, 0.602, 0.5438], ["N", 0.8717, 0.3761, 0.8035], ["N", 0.2473, 0.437, 0.792], ["Al", 0.8409, 0.3568, 0.6852], ["N", 0.402, 0.9247, 0.8293], ["N", 0.3513, 0.1691, 0.6466], ["Al", 0.7096, 0.6893, 0.6519], ["Al", 0.1986, 0.213, 0.8537], ["Al", 0.9718, 0.5836, 0.6423], ["N", 0.6359, 0.8102, 0.6276], ["Al", 0.2752, 0.0153, 0.8269], ["Al", 0.239, 0.696, 0.6901], ["N", 0.2309, 0.8262, 0.7268], ["N", 0.5138, 0.0075, 0.4722], ["Al", 0.0936, 0.4836, 0.7145], ["N", 0.6833, 0.0961, 0.6181], ["Al", 0.5495, 0.3043, 0.4748], ["N", 0.3896, 0.6755, 0.666], ["Al", 0.175, 0.809, 0.7795], ["N", 0.5983, 0.5636, 0.8976], ["Al", 0.1615, 0.8021, 0.6092], ["N", 0.0661, 0.1831, 0.4558], ["Al", 0.56, 0.4851, 0.9427], ["N", 0.553, 0.5901, 0.9841], ["Al", 0.7607, 0.5557, 0.5727], ["N", 0.0322, 0.568, 0.7614], ["N", 0.15, 0.5026, 0.5444], ["N", 0.457, 0.4139, 0.4542], ["N", 0.5228, 0.3315, 0.5983], ["Al", 0.7945, 0.8486, 0.9295], ["Al", 0.7583, 0.2855, 0.8858], ["N", 0.3231, 0.3045, 0.8732], ["Al", 0.7778, 0.1195, 0.7494], ["Al", 0.414, 0.8492, 0.5636], ["N", 0.4889, 0.2379, 0.5176], ["Al", 0.3647, 0.3802, 0.8261], ["N", 0.7675, 0.7195, 0.5576], ["N", 0.2661, 0.7017, 0.8076], ["N", 0.7717, 0.7254, 0.8987], ["N", 0.2674, 0.1035, 0.4807], ["Al", 0.0956, 0.2122, 0.9411], ["Al", 0.4783, 0.2522, 0.8971], ["N", 0.1132, 0.7096, 0.6524], ["Al", 0.1439, 0.3185, 0.7903], ["Al", 0.3608, 0.9752, 0.4854], ["N", 0.8057, 0.4543, 0.7291], ["Al", 0.09, 0.3446, 0.6403], ["Al", 0.7553, 0.5668, 0.9111], ["Al", 0.4548, 0.0483, 0.6503], ["N", 0.8295, 0.1609, 0.8602], ["N", 0.0345, 0.4857, 0.4627], ["N", 0.5953, 0.6274, 0.4595], ["Al", 0.5296, 0.974, 0.789], ["Al", 0.7334, 0.7417, 0.8098], ["Al", 0.5351, 0.0628, 0.5231], ["Al", 0.4802, 0.8133, 0.6516], ["Al", 0.1718, 0.8251, 0.5233], ["N", 0.4767, 0.0876, 0.9098], ["N", 0.7204, 0.3322, 0.6476], ["N", 0.8393, 0.181, 0.6995], ["N", 0.1138, 0.0747, 0.726], ["N", 0.2636, 0.213, 0.9479], ["Al", 0.3127, 0.0828, 0.9187], ["N", 0.0268, 0.7322, 0.5137], ["N", 0.4315, 0.5185, 0.84], ["N", 0.2538, 0.6054, 0.4842], ["Al", 0.6682, 0.255, 0.6016], ["Al", 0.593, 0.2114, 0.8183], ["Al", 0.5752, 0.4605, 0.8574], ["N", 0.2696, 0.8466, 0.479], ["Al", 0.7276, 0.3818, 0.7753], ["N", 0.2848, 0.6968, 0.8995], ["N", 0.249, 0.4896, 0.9598], ["N", 0.9972, 0.4458, 0.6698], ["N", 0.3923, 0.9917, 0.5382], ["Al", 0.8207, 0.5024, 0.833], ["Al", 0.5471, 0.0429, 0.7189], ["Al", 0.616, 0.9534, 0.6031], ["Al", 0.261, 0.0446, 0.566], ["Al", 0.3338, 0.46, 0.4847], ["Al", 0.3804, 0.9006, 0.7312], ["N", 0.5229, 0.8546, 0.9042], ["N", 0.4663, 0.9318, 0.6875], ["N", 0.1267, 0.561, 0.8569], ["N", 0.8871, 0.8455, 0.9724], ["Al", 0.9697, 0.8068, 0.6532], ["N", 0.7717, 0.8126, 0.4797], ["N", 0.462, 0.5402, 0.7514], ["Al", 0.5313, 0.5694, 0.7976], ["N", 0.7758, 0.7265, 0.7576], ["N", 0.0213, 0.0823, 0.9241], ["Al", 0.7486, 0.0198, 0.853], ["Al", 0.2685, 0.3609, 0.921], ["Al", 0.6259, 0.712, 0.5864], ["N", 0.6609, 0.9794, 0.5486], ["Al", 0.3678, 0.2792, 0.6082], ["Al", 0.3253, 0.2208, 0.5147], ["Al", 0.099, 0.0775, 0.7778], ["Al", 0.5924, 0.4356, 0.6368], ["N", 0.0342, 0.83, 0.8826], ["Al", 0.704, 0.1747, 0.6674], ["N", 0.8081, 0.2405, 0.9347], ["Al", 0.6452, 0.8122, 0.7364], ["Al", 0.4282, 0.7798, 0.8068], ["N", 0.8704, 0.6556, 0.8254], ["Al", 0.0374, 0.9778, 0.5811], ["Al", 0.9306, 0.2386, 0.5638], ["N", 0.3183, 0.2854, 0.7254], ["N", 0.098, 0.2034, 0.6647], ["N", 0.7489, 0.9888, 0.9093], ["Al", 0.8949, 0.7764, 0.8613], ["N", 0.354, 0.7632, 0.9734], ["N", 0.6338, 0.6747, 0.6989], ["N", 0.6945, 0.2281, 0.7767], ["N", 0.6651, 0.4724, 0.534], ["Al", 0.3298, 0.4511, 0.744], ["Al", 0.9293, 0.8297, 0.4843], ["N", 0.4974, 0.8268, 0.7614], ["N", 0.6577, 0.9277, 0.9828], ["N", 0.4547, 0.928, 0.6105], ["N", 0.9987, 0.9601, 0.468], ["Al", 0.0968, 0.5864, 0.4988], ["N", 0.0696, 0.338, 0.7424], ["N", 0.2555, 0.4003, 0.6222], ["N", 0.2192, 0.0661, 0.8739], ["N", 0.6567, 0.5736, 0.6145], ["Al", 0.1624, 0.2278, 0.715], ["Al", 0.771, 0.3453, 0.5163], ["Al", 0.1078, 0.9673, 0.9017], ["Al", 0.5991, 0.9832, 0.9325], ["Al", 0.8467, 0.3813, 0.9481], ["Al", 0.4977, 0.9805, 0.8666], ["N", 0.9216, 0.5659, 0.5869], ["Al", 0.2542, 0.6471, 0.9504], ["N", 0.5523, 0.1605, 0.6843], ["N", 0.6768, 0.9818, 0.7443], ["N", 0.0983, 0.366, 0.9176], ["Al", 0.3645, 0.1903, 0.768], ["N", 0.7053, 0.2941, 0.4698], ["Al", 0.9173, 0.2246, 0.8211], ["N", 0.8639, 0.6789, 0.6675], ["Al", 0.9287, 0.7189, 0.5646], ["Al", 0.329, 0.5043, 0.6576], ["N", 0.1376, 0.9767, 0.5372], ["Al", 0.9119, 0.934, 0.7915]]}, "definitions": "The barrier for holes is the channel's valence edge less the insulator's, and that for electrons is the insulator's conduction edge less the channel's. By our own rule, the glass's valence edge passes over one filled level for every 20 anions, which in oxides usually puts it 0.2 to 0.7 eV under the highest, and with nitrogen can put it further. Its conduction edge passes over up to as many empty levels that are spread over fewer than ten atoms.", "notes_on_the_results": {"caveats": ["The channel has next to no gap in this calculation, and any that the real one has would lower the barrier for electrons."], "why_null": "Most of this design's stacks have no gap, so charge can cross their interfaces and pin the line-up. The mean barriers are left null, as are those of each stack with no gap."}, "run_times": ["r²SCAN and HSE06 on the channel's crystal in our DFT code (8 atoms): 55 s on 16 vCPUs (Intel Xeon).", "melt, quench and vibrations of the glass with PET-MAD, 6 runs (142 atoms): 3,089 to 3,964 s each on 4 vCPUs (AMD EPYC).", "r²SCAN relaxation of the glass in our DFT code, 6 runs (142 atoms): 77 to 174 s each on 16 vCPUs (AMD EPYC, Intel Xeon).", "levels of the glass in our DFT code, once with HSE06 and twice with dielectric-dependent PBE0, 6 runs (142 atoms): 147 to 551 s each on 16 vCPUs (AMD EPYC, Intel Xeon).", "melt and quench of the insulator on the channel with PET-MAD, 10 runs (289 atoms): 606 to 1,936 s each on 16 vCPUs (AMD EPYC, Intel Xeon).", "r²SCAN relaxation of the stack in our DFT code, 10 runs (289 atoms): 290 to 806 s each on 16 vCPUs (AMD EPYC, Intel Xeon)."]}